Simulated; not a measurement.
{"formula": "MgPd6Pt5", "space_group": "Cmmm", "property": "optical response and colour of a metal", "method": {"name": "r²SCAN", "program": "dft", "known_error": "In our tests on 21 metals, its reflectance near 633 nm missed the measured one by 4 percentage points in the median, but by 19 to 28 in copper, TiN and AuAl₂, and in an earlier test by 38 in VN."}, "notes": ["The spectrum is that of independent particles, without local fields or spin–orbit coupling. The free electrons' damping isn't calculated, but taken as 0.1 eV. The transitions between bands are smeared by 0.1 eV, and their lifetimes, which would smooth peaks and dips, are left out.", "A reflectance is a flat surface's at normal incidence, and the colour is that of its mirror reflection in daylight. They and ε are means over polarisations. The film is free-standing and has that mean ε, and the sunlight is AM1.5G. The sphere is far smaller than the wavelength, and a value for a range is a mean over photon energy.", "The lowest plasmon is taken as the first energy at which ε₁ rises through zero with an ε₂ under 2, or under 5 if that zero is sharp. The strongest peak of energy loss can lie far higher. Over 8 eV ε₁ often grazes zero, so the plasmon can be many eV wide, and another zero could have counted. Its energy hasn't been tested against measurement."], "structure": {"cell": {"a": 3.943, "b": 11.771, "c": 7.793}, "sites": [["Mg", "2a", 0, 0, 0], ["Pd", "4l", 0, 0.5, 0.2455], ["Pd", "8n", 0, 0.1672, 0.2469], ["Pt", "2d", 0, 0, 0.5], ["Pt", "4i", 0, 0.3355, 0], ["Pt", "4j", 0, 0.3363, 0.5]], "relaxed_in": "r²SCAN", "starting_structure": "a calculated one from the Alexandria database"}, "values": {"unscreened_plasma_energy_of_free_electrons_eV": 4.65, "least_unscreened_plasma_energy_over_polarisations_eV": 4.16, "polarisation_of_plasmon_and_onset": "along a", "lowest_plasmon_eV": 22.32, "interband_onset_eV": null, "reflectance_percent": {"450 nm": 64, "550 nm": 71, "633 nm": 75, "650 nm": 76}, "permittivity_at_633_nm": {"ε1": -19, "ε2": 19}, "interband_ε2": {"0.5 eV": 156, "0.75 eV": 81, "1 eV": 57, "1.25 eV": 44, "1.5 eV": 33, "2 eV": 19, "3 eV": 11, "5 eV": 4.6}, "plasmonic_quality_−ε1/ε2_at_633_nm": 0.98, "colour_CIELAB": {"L*": 88, "a*": 1, "b*": 6, "C*": 6}, "sunlight_absorbed_by_an_opaque_piece_percent": 24, "daylight_through_a_10_nm_film_percent": 22, "width_of_hyperbolic_range_eV": 0.0, "absorption_of_a_small_sphere_in_water_um2_per_um3": {"400 to 700 nm": 14, "700 to 1350 nm": 2.5}, "mean_interband_ε2_from_800_to_2500_nm": 66}, "ground_state": {"method": "r²SCAN", "program": "dft", "energy_above_hull_meV_per_atom": 31, "magnetic_order": "none"}, "notes_on_the_results": {"notes": ["The free electrons' plasma energy is 4.65 eV (5.0 along a, 4.7 along b and 4.2 along c). The plasmon is given for light polarised along a, where the crystal conducts best. That polarisation's ε₁ first rises through zero at 7.57 eV, but with an ε₂ of 2.8 that is too damped to count as a plasmon. With such a loss a zero counts only if its width is under a fifth of its energy, and this one's width is 6.07 eV. The lowest zero that is sharp, or has little loss, is the plasmon at 22.32 eV.", "For light polarised along a, the ε₂ of the transitions between bands is already over 1 at 0.3 eV, the lowest energy that is looked at, so no onset is given. A clear window, in which it stays under 1 just above the plasmon, is looked for only where the plasmon lies under 5 eV.", "The absorption of a small sphere of it in water has no strong, clear peak between 0.5 and 5 eV, but rises to 110 μm² per μm³ by 5 eV. The sphere's plasmon needs ε₁ near −3.5 and a small ε₂.", "From 7.53 eV to 7.62 eV, ε₁ is negative for one polarisation and positive for another. But to count as hyperbolic it has to be larger in size than ε₂ in both, and no such range is 0.05 eV wide. Within that stretch it comes nearest at 7.56 eV, where ε is −0.01 + 2.8i along a, −0.05 + 2.8i along b and 0.05 + 2.6i along c."]}, "run_times": {"this_property": ["r²SCAN single point with independent-particle optics (12 atoms, 324 k-points, 217 bands, k·p interpolation between the k-points): 4.9 min on 4 vCPUs (Intel Xeon)."]}}